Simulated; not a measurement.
{"formula": "TiVAt6", "space_group": "P-31m", "property": "refractive index and optical absorption", "method": {"name": "r²SCAN+rVV10 by independent particles, moved to HSE06's gap, without excitons, local fields, phonons or spin–orbit coupling", "program": "dft", "known_error": "In our test on PbTe, whose gap spin–orbit coupling nearly closes, this method falsely made it a solar cell of 28% efficiency."}, "notes": ["Spin–orbit coupling, which is left out, may change the gap and this spectrum.", "HSE06 can hold up moments and open a false gap in a compound that is really a metal, as many with one d electron or a mixed valence are.", "The onsets share the error of HSE06's gap. In our tests on 44 magnetic insulators of 3d metals, HSE06 missed the measured gap, mostly an edge of absorption, by 0.7 eV on average, and was usually too wide.", "The remaining notes are on the crystal's structure and ground state.", "Nearly all the compounds of At from which the hull is built are copies of like elements' compounds, so a missing competing phase is likelier than usual.", "Spin–orbit coupling, left out unless a result names it, is strong in At. In our r²SCAN tests it raised four astatides' formation energies by 0.2 eV per At atom, lowered KAtF₄'s by as much, and narrowed the astatides' gaps by up to 0.9 eV.", "Without a U, the gap in r²SCAN+rVV10 of a compound with moments on an open d shell can be several times too narrow.", "With spin–orbit coupling a gap in r²SCAN+rVV10 is usually too narrow, so it needn't be nearer the real one than the gap without.", "r²SCAN+rVV10 can choose the wrong magnetic order, or give one to a crystal that really has none."], "caution": "Some of these results are doubtful; see the notes after them.", "structure": {"cell": {"a": 7.26, "c": 6.689}, "sites": [["Ti", "1a", 0, 0, 0], ["V", "1b", 0, 0, 0.5], ["At", "6k", 0.3213, 0, 0.2473]], "relaxed_in": "r²SCAN+rVV10", "starting_structure": "a guess, made by putting other elements into another crystal's structure, with its cell estimated from like compounds, by learned potentials and a fit to DFT's volumes"}, "values": {"refractive_index_at_long_wavelengths": 2.92, "electronic_permittivity": 8.51, "refractive_index_at_589_nm": 2.61, "refractive_index_at_589_nm_by_polarisation": {"across c": 2.76, "along c": 2.28}, "birefringence_at_long_wavelengths": 0.65, "birefringence_at_589_nm": 0.48, "abbe_number": null, "onset_of_direct_absorption_at_1_per_μm_eV": 1.32, "onset_above_band_gap_eV": 0.12, "onset_of_direct_absorption_at_10_per_μm_eV": 1.32, "direct_absorption_at_589_nm_per_μm": 14, "efficiency_of_an_ideal_solar_cell_0.5_μm_thick_by_direct_absorption_percent": 29.4}, "ground_state": {"method": "r²SCAN+rVV10", "program": "dft", "energy_above_hull_meV_per_atom": 0, "magnetic_order": "antiferromagnetic"}, "notes_on_the_results": {"notes": ["Spin–orbit coupling takes much of r²SCAN+rVV10's gap, so this spectrum, which lacks it, may be far from the real one.", "Every transition is moved up by 0.64 eV, which makes the least direct gap 1.32 eV, as in HSE06. The band gap in HSE06 is 1.20 eV, and without phonons nothing is absorbed between the two.", "The transition across r²SCAN+rVV10's least direct gap is weak: its Kane energy 2|p|²/m is 0.27 eV, as a mean over polarisations (0.00 across c and 0.80 along c). The first transition at that point whose mean Kane energy is 1 eV or more lies 2.71 eV higher. But absorption is strong just above that gap, so the transition across the least direct gap doesn't describe the edge.", "The polarisations' onsets lie close together: their spread, from where one reaches 1 per μm to where all do, is 0.01 eV.", "Up to 8 eV, the mean ε₂, smoothed by 0.1 eV, has peaks of 8.2 at 1.4 eV, 6.0 at 2.5 eV, 5.7 at 3.5 eV and 6.8 at 5.1 eV.", "Light of 589 nm lies above the direct gap, so the index there is the real part of a complex one, which we haven't tested and which can change fast with the wavelength. The mean index doesn't rise from 656 nm to 486, where it is 2.74 and 2.72, so it has no Abbe number.", "Sunlight (AM1.5G) offers 40.1 mA/cm² above the band gap of 1.20 eV, of which a film 500 nm thick on a mirror, with no reflection at its front, absorbs 35.5 by direct transitions. With only the radiative loss of a perfect absorber with that gap, a film's efficiency would be 29.4%.", "In a magnet one shift for all transitions is crude, and those within an ion's own shell, which colour many such crystals, are missing. Local fields would lower the index and the absorption most for light polarised perpendicular to its chains. With At, spin–orbit coupling could lower the edge by anything from almost nothing to about 1.2 eV, and no value from this spectrum is corrected for that. If p, d or f levels of At form a band edge, spin–orbit coupling mixes them, which can brighten a weak or forbidden transition, though not one that parity forbids."]}, "run_times": {"this_property": ["HSE06 single point with band energies (16 atoms, 18 k-points, bands at 4 k-points, spin-polarised): 2.6 min on 32 vCPUs (AMD EPYC).", "r²SCAN+rVV10 single point with independent-particle optics, 2 runs (16 atoms, 75 k-points, spin-polarised): 66 s (1 k-point for the optics, 48 empty bands) and 1.9 h (123 empty bands, k·p interpolation between the k-points) on 16 vCPUs (Intel Xeon).", "Together these used 32 vCPU-hours."]}}